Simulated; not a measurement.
{"formula": "Ca4TeSe3", "space_group": "P2/c", "property": "large polarons", "method": {"name": "r²SCAN+rVV10, by Fröhlich's model and Feynman's solution of it, from the band masses, the Born charges and the vibrations at Γ, with the response to a field in r²SCAN", "program": "dft", "known_error": "In our tests on six simple semiconductors and halides, the electrons' coupling lay within 20% of the value that follows from measurements in five (listed by Devreese, arXiv:cond-mat/0004497) and was half of it in CuCl (whose measured phonon we took from memory), and holes, edges of d or f bands and compounds of Pb, Bi or Po weren't tested."}, "notes": ["Spin–orbit coupling is left out. Where an edge is made of the levels of Te or Se, other than s levels, it can change that carrier's mass severalfold, and the other values change with the mass.", "Masses are in electron masses, at the polar phonons' energy from each band edge, and α is the Fröhlich coupling. The model leaves out short-range forces, which can trap a carrier whatever its α.", "Here k is in the reciprocal vectors of the cell that is given.", "The remaining notes are on the crystal's structure and ground state.", "The gap in r²SCAN+rVV10 is typically 20 to 30% too narrow, by our tests.", "With spin–orbit coupling a gap in r²SCAN+rVV10 is usually too narrow, so it needn't be nearer the real one than the gap without."], "values": {"electron_frohlich_coupling": null, "electron_polaron_binding_meV": null, "electron_polaron_mass_m_e": null, "hole_frohlich_coupling": 1.53, "hole_polaron_binding_meV": 48, "hole_polaron_mass_m_e": 0.77, "mean_longitudinal_polar_phonon_meV": 31}, "structure": {"cell": {"a": 7.377, "b": 8.523, "c": 7.371, "beta": 109.51}, "sites": [["Ca", "4g", 0.2521, 0.1178, 0.0077], ["Ca", "4g", 0.2634, 0.3673, 0.4978], ["Te", "2e", 0, 0.6257, 0.25], ["Se", "2e", 0, 0.1231, 0.25], ["Se", "2f", 0.5, 0.3728, 0.25], ["Se", "2f", 0.5, 0.8769, 0.25]], "relaxed_in": "r²SCAN+rVV10", "starting_structure": "a calculated one from the Alexandria database"}, "ground_state": {"method": "r²SCAN+rVV10", "program": "dft", "energy_above_hull_meV_per_atom": 20, "magnetic_order": "none"}, "notes_on_the_results": {"notes": ["ε∞ is 5.35 and ε₀ is 11.3, and 1/ε∞ − 1/ε₀, as a mean over directions, is 0.0984. The longitudinal polar modes that screen most lie between 27 and 32 meV.", "Electrons, at Γ: the conductivity mass is 0.38, and α uses ⟨√m⟩² = 0.43. Summed over the polar modes, α is 1.35, and with a mean phonon of 31 meV the length √(ħ/2mω) is 16.9 Å. The polaron is bound by 42.6 meV, and its mass is 0.51. With the band's anisotropy, the coupling adds to the polaron's mass, to first order, as α = 1.54 would in a round band. By direction and band, the masses run from about 0.28 to 1.4 or more, so one mass stands for them only roughly. None of these numbers for the electrons counts as a value, since in r²SCAN+rVV10 another valley at the zone-boundary point k = (0.5, 0, −0.5), or a flat stretch of the band, lies within 0.05 eV of their edge, and the model leaves that out.", "Holes, at Γ: the conductivity mass is 0.56, and α uses ⟨√m⟩² = 0.55. Summed over the polar modes, α is 1.53, and with a mean phonon of 31 meV the length √(ħ/2mω) is 15.0 Å. The polaron is bound by 48.3 meV, and its mass is 0.77. With the band's anisotropy, the coupling adds to the polaron's mass, to first order, as α = 1.73 would in a round band. By direction and band, the masses run from about 0.22 to 0.86 or more, so one mass stands for them only roughly.", "Each band within 0.12 eV of an edge is calculated out to 0.4 Å⁻¹ from it, and interpolated smoothly between the calculated directions. The conductivity mass is from the carriers' mean squared speed in those bands, by Boltzmann's weights. Their kT is set to two fifths of the phonons' energy, so that a parabolic band's current would be carried at that energy.", "For the coupling and the range of masses, a band is taken as a parabola in each direction, which understates α and the polaron's mass where it flattens further out. Where it doesn't reach the phonons' energy, the parabola is fitted where it comes nearest to that, and is rough. In the coupling, a split-off band counts by its Boltzmann factor at 300 K, or is left out if it's over 0.04 eV away and flat in some direction. A polaron's mass is the conductivity mass times the factor that Feynman's whole solution gives for the ellipsoid that best fits its band."]}, "run_times": {"this_property": ["r²SCAN+rVV10 finite-difference Γ-point phonons with their ground state (16 atoms, 40 k-points): 3.0 min on 16 vCPUs (AMD EPYC).", "r²SCAN DFPT permittivity and Born charges with their ground state (16 atoms, 40 k-points, further k-points of its own for the field's response): 54 s on 16 vCPUs (AMD EPYC).", "r²SCAN+rVV10 single point with band energies (16 atoms, 3×3×3 k-mesh, bands at 105 k-points): 38 s on 16 vCPUs (Intel Xeon).", "r²SCAN+rVV10 single point with band energies, 2 runs (16 atoms, 3×3×3 k-mesh, bands at 6 k-points): 18 to 41 s each on 4 vCPUs (Intel Xeon).", "Together these used 76 vCPU-minutes."]}}